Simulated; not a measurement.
{"material": "amorphous Hf₀.₉Ti₀.₁O₂ on SiGe", "family": "amorphous insulators on silicon, germanium and other cubic channels", "design": {"channel": "SiGe", "host": "Hf", "guest": "Ti", "share": 0.1, "nitrogen": 0}, "what": "one cell of amorphous Hf₀.₉Ti₀.₁O₂", "formula": "Hf30Ti3O66", "method": "Quenched from the melt with the learned potential PET-MAD, which also gave the vibrations, and relaxed with its cell in r²SCAN (our DFT code). The gap with vibrations is from one snapshot, so its difference from the gap at rest is noisy. A gap is at Γ. It passes over one filled level for every 20 anions, and up to as many empty ones that are spread over fewer than ten atoms. The optical permittivity is from r²SCAN in VASP.", "check_against_measurements": {"summary": "This method failed its check, against internal photoemission from one group on 12 channels and photoemission from seven groups on silicon. Between channels, a change in the insulator's conduction edge over the channel's valence edge was 0.68 eV off (root mean square), where 0.5 was allowed and predicting no change gives 0.70. A change of insulator was 0.69 eV off for electrons, against 0.64, and 0.87 for holes, against 0.92. Without silica, both were about twice as far off as predicting no change. Against internal photoemission, the conduction edges of insulators other than silica lay 0.5 eV too low on silicon, on average, and 0.5 eV too high on germanium. Barriers for holes were 0.7 eV too high on average, and Al₂O₃'s and HfO₂'s on silicon 0.9 to 2.3 eV too high. Nine of the alloy channels weren't compared, SiGe among them. The channel's gap, which the barrier for electrons subtracts, is unchecked, as are the density, the permittivity and the bonds.", "properties": {}}, "caveats": ["By our own rule, a cell is partly crystallised if its cations' strongest Bragg peak is over half a perfect crystal's. Glassy ones have 0.15 to 0.4 of it, and some lie between.", "The hybrid's gaps of these glasses can miss those of real films by about 2 eV either way. Silica's is 9.9 eV against a measured 8.9 (Afanas'ev and Stesmans, 2000)."], "quench_ps": 14.4, "partly_crystallised": false, "density_g_cm3": 8.82, "optical_permittivity_zz": 4.331, "gap_ev": {"r2scan": 3.794, "hse06": 5.05, "dielectric_dependent_pbe0": 5.632, "dielectric_dependent_pbe0_with_vibrations": 5.376}, "cations": {"Hf": {"anions_around": 6.433, "median_bond_angstrom": 2.114}, "Ti": {"anions_around": 6.0, "median_bond_angstrom": 1.958}}, "largest_force_left_ev_angstrom": 0.042, "structure_from_learned_potential": {"lattice_angstrom": [[10.696, 0.0, 0.0], [0.0, 10.696, 0.0], [0.0, 0.0, 10.696]], "sites_fractional": [["Hf", 0.3432, 0.931, 0.4754], ["O", 0.8658, 0.6416, 0.2363], ["O", 0.7987, 0.4471, 0.3647], ["O", 0.2132, 0.9338, 0.1271], ["Hf", 0.407, 0.5765, 0.2636], ["Hf", 0.0882, 0.095, 0.5492], ["Hf", 0.195, 0.7628, 0.0334], ["Hf", 0.8067, 0.0889, 0.3568], ["O", 0.3262, 0.1863, 0.1167], ["O", 0.0929, 0.5089, 0.4225], ["O", 0.8011, 0.6725, 0.9785], ["Hf", 0.6921, 0.3646, 0.2256], ["O", 0.9537, 0.5773, 0.7834], ["O", 0.6799, 0.0139, 0.4755], ["O", 0.2522, 0.6745, 0.1974], ["Hf", 0.3907, 0.3262, 0.9947], ["Hf", 0.4898, 0.1534, 0.3535], ["O", 0.901, 0.1904, 0.5034], ["Hf", 0.0842, 0.4788, 0.9053], ["O", 0.2649, 0.9201, 0.9005], ["O", 0.594, 0.5208, 0.2486], ["O", 0.0408, 0.4043, 0.2238], ["O", 0.1268, 0.2629, 0.4109], ["O", 0.0909, 0.7325, 0.6011], ["O", 0.3507, 0.2789, 0.3538], ["Hf", 0.4505, 0.6769, 0.5524], ["O", 0.536, 0.7138, 0.3512], ["O", 0.2176, 0.2227, 0.6174], ["Hf", 0.6866, 0.0199, 0.0634], ["Hf", 0.2635, 0.3766, 0.517], ["Hf", 0.3758, 0.1559, 0.6957], ["O", 0.5212, 0.9862, 0.9997], ["O", 0.7003, 0.2898, 0.727], ["O", 0.5155, 0.3503, 0.854], ["Hf", 0.0548, 0.6124, 0.2489], ["Hf", 0.9357, 0.8166, 0.5117], ["O", 0.0167, 0.9411, 0.6422], ["Hf", 0.0647, 0.9445, 0.2561], ["O", 0.4403, 0.098, 0.5205], ["O", 0.2831, 0.4622, 0.9022], ["Hf", 0.2044, 0.2921, 0.2268], ["O", 0.6144, 0.7952, 0.7963], ["O", 0.079, 0.5832, 0.0524], ["O", 0.0134, 0.0912, 0.9651], ["O", 0.6452, 0.068, 0.2428], ["Ti", 0.3376, 0.6119, 0.8293], ["Hf", 0.9479, 0.2526, 0.0664], ["O", 0.8124, 0.9236, 0.9589], ["O", 0.3903, 0.7074, 0.9633], ["O", 0.0245, 0.1409, 0.7354], ["O", 0.6649, 0.8407, 0.1696], ["O", 0.254, 0.9941, 0.6431], ["Hf", 0.9574, 0.3541, 0.3987], ["O", 0.8759, 0.9792, 0.2015], ["O", 0.5702, 0.318, 0.0787], ["Hf", 0.4595, 0.8753, 0.8685], ["Hf", 0.8387, 0.7858, 0.1121], ["O", 0.762, 0.8081, 0.3992], ["O", 0.1901, 0.0072, 0.3997], ["O", 0.3091, 0.754, 0.4636], ["O", 0.5058, 0.0177, 0.7466], ["O", 0.8068, 0.8136, 0.6639], ["O", 0.3167, 0.1813, 0.8778], ["O", 0.9588, 0.9904, 0.4191], ["O", 0.3749, 0.5215, 0.4354], ["O", 0.795, 0.0607, 0.7346], ["Hf", 0.2039, 0.0829, 0.0078], ["O", 0.6891, 0.5144, 0.8099], ["Hf", 0.7804, 0.6745, 0.8025], ["Hf", 0.0305, 0.5577, 0.6084], ["O", 0.9186, 0.3401, 0.8742], ["Hf", 0.7243, 0.618, 0.3865], ["O", 0.7687, 0.1767, 0.9942], ["Hf", 0.7005, 0.3473, 0.9253], ["O", 0.0297, 0.795, 0.1273], ["O", 0.62, 0.561, 0.5408], ["O", 0.8789, 0.6316, 0.5104], ["Hf", 0.88, 0.2484, 0.6985], ["O", 0.8073, 0.4001, 0.0769], ["O", 0.3369, 0.4327, 0.1579], ["Hf", 0.1642, 0.8431, 0.7335], ["O", 0.8618, 0.2403, 0.2532], ["O", 0.4299, 0.3231, 0.6122], ["O", 0.0318, 0.8616, 0.8669], ["O", 0.1936, 0.48, 0.6612], ["O", 0.3521, 0.7665, 0.7178], ["O", 0.5273, 0.8495, 0.5437], ["O", 0.0481, 0.7766, 0.3562], ["Hf", 0.6634, 0.9416, 0.6563], ["O", 0.0911, 0.1417, 0.1797], ["O", 0.9418, 0.3915, 0.592], ["Hf", 0.5779, 0.4253, 0.6734], ["O", 0.1231, 0.3177, 0.0143], ["O", 0.4478, 0.5584, 0.7073], ["Ti", 0.6079, 0.8764, 0.3369], ["O", 0.1748, 0.6714, 0.8511], ["O", 0.45, 0.9626, 0.3207], ["Ti", 0.935, 0.9985, 0.8356], ["O", 0.6358, 0.2611, 0.3756]]}, "structure_after_r2scan": {"lattice_angstrom": [[10.492, 0.005, -0.138], [0.005, 11.079, 0.47], [-0.138, 0.47, 10.638]], "sites_fractional": [["Hf", 0.3454, 0.9372, 0.4871], ["O", 0.8736, 0.6434, 0.2489], ["O", 0.7888, 0.4466, 0.3683], ["O", 0.2201, 0.9355, 0.1424], ["Hf", 0.4114, 0.5751, 0.236], ["Hf", 0.0838, 0.0955, 0.5453], ["Hf", 0.1726, 0.7884, 0.0382], ["Hf", 0.8004, 0.1063, 0.3484], ["O", 0.3423, 0.1909, 0.1285], ["O", 0.0809, 0.5165, 0.4377], ["O", 0.7853, 0.6561, 0.9685], ["Hf", 0.704, 0.3818, 0.2089], ["O", 0.9615, 0.5549, 0.8059], ["O", 0.6884, 0.0063, 0.4774], ["O", 0.2497, 0.6802, 0.1926], ["Hf", 0.3933, 0.3306, 0.9894], ["Hf", 0.4733, 0.1546, 0.3279], ["O", 0.8976, 0.1916, 0.4978], ["Hf", 0.0876, 0.5092, 0.9457], ["O", 0.2729, 0.9152, 0.9132], ["O", 0.6019, 0.5352, 0.2322], ["O", 0.0694, 0.4392, 0.2385], ["O", 0.1208, 0.2634, 0.4051], ["O", 0.08, 0.7187, 0.6301], ["O", 0.349, 0.2884, 0.3501], ["Hf", 0.4434, 0.6722, 0.5259], ["O", 0.5299, 0.7179, 0.343], ["O", 0.215, 0.2168, 0.613], ["Hf", 0.6944, 0.002, 0.0712], ["Hf", 0.261, 0.3761, 0.5109], ["Hf", 0.3779, 0.149, 0.6908], ["O", 0.5251, 0.9689, 0.0043], ["O", 0.6832, 0.283, 0.7112], ["O", 0.5101, 0.3564, 0.8465], ["Hf", 0.0673, 0.628, 0.2711], ["Hf", 0.9362, 0.812, 0.5159], ["O", 0.0221, 0.9335, 0.6374], ["Hf", 0.0596, 0.9613, 0.2597], ["O", 0.4403, 0.1054, 0.5101], ["O", 0.2803, 0.4692, 0.9054], ["Hf", 0.1966, 0.3031, 0.2218], ["O", 0.6195, 0.7876, 0.7963], ["O", 0.0464, 0.6276, 0.066], ["O", 0.0332, 0.0797, 0.9638], ["O", 0.6416, 0.0388, 0.248], ["Ti", 0.3545, 0.6181, 0.8382], ["Hf", 0.9373, 0.2175, 0.061], ["O", 0.8229, 0.9211, 0.9638], ["O", 0.4322, 0.6853, 0.9683], ["O", 0.019, 0.1264, 0.7284], ["O", 0.6959, 0.8304, 0.1735], ["O", 0.2565, 0.9948, 0.6493], ["Hf", 0.9578, 0.3655, 0.4002], ["O", 0.8841, 0.0432, 0.1848], ["O", 0.5705, 0.3402, 0.0737], ["Hf", 0.467, 0.8631, 0.8771], ["Hf", 0.8431, 0.7604, 0.092], ["O", 0.7587, 0.8025, 0.4086], ["O", 0.1864, 0.0142, 0.4047], ["O", 0.292, 0.7681, 0.4832], ["O", 0.5058, 0.0041, 0.7419], ["O", 0.8124, 0.8113, 0.6682], ["O", 0.3277, 0.1804, 0.8793], ["O", 0.9473, 0.9915, 0.4146], ["O", 0.3653, 0.5302, 0.4132], ["O", 0.7912, 0.0491, 0.7375], ["Hf", 0.2253, 0.0807, 0.0186], ["O", 0.6957, 0.5023, 0.7911], ["Hf", 0.7737, 0.6622, 0.7913], ["Hf", 0.0292, 0.5429, 0.6231], ["O", 0.8885, 0.2861, 0.867], ["Hf", 0.7226, 0.6202, 0.3808], ["O", 0.742, 0.1712, 0.0123], ["Hf", 0.7017, 0.3385, 0.9153], ["O", 0.0169, 0.8291, 0.1354], ["O", 0.6138, 0.5559, 0.5281], ["O", 0.8725, 0.6284, 0.5266], ["Hf", 0.8646, 0.2346, 0.6909], ["O", 0.8172, 0.3958, 0.0552], ["O", 0.336, 0.4381, 0.1464], ["Hf", 0.1673, 0.8355, 0.737], ["O", 0.8765, 0.2633, 0.2512], ["O", 0.4264, 0.3203, 0.6061], ["O", 0.0394, 0.8542, 0.8765], ["O", 0.2008, 0.4685, 0.649], ["O", 0.355, 0.7728, 0.736], ["O", 0.5301, 0.8407, 0.5353], ["O", 0.0507, 0.7859, 0.3665], ["Hf", 0.6649, 0.9341, 0.6576], ["O", 0.1062, 0.1441, 0.1757], ["O", 0.9394, 0.3828, 0.5962], ["Hf", 0.567, 0.4267, 0.6662], ["O", 0.099, 0.3339, 0.0282], ["O", 0.442, 0.5664, 0.6965], ["Ti", 0.6084, 0.8813, 0.3507], ["O", 0.1878, 0.6755, 0.8767], ["O", 0.439, 0.9692, 0.3252], ["Ti", 0.9437, 0.9937, 0.8353], ["O", 0.639, 0.2434, 0.3322]]}, "run_times": ["r²SCAN and HSE06 on the channel's crystal in our DFT code (8 atoms): 40 s on 16 vCPUs (AMD EPYC).", "melt, quench and vibrations of the glass with PET-MAD, 6 runs (99 atoms): 1,401 to 1,451 s each on 4 vCPUs (AMD EPYC).", "r²SCAN relaxation of the glass in our DFT code, 6 runs (99 atoms): 182 to 562 s each on 16 vCPUs (AMD EPYC).", "levels of the glass in our DFT code, once with HSE06 and twice with dielectric-dependent PBE0, 6 runs (99 atoms): 435 to 839 s each on 16 vCPUs (AMD EPYC, Intel Xeon).", "melt and quench of the insulator on the channel with PET-MAD, 10 runs (221 atoms): 618 to 2,094 s each on 16 vCPUs (AMD EPYC, Intel Xeon).", "r²SCAN relaxation of the stack in our DFT code, 10 runs (221 atoms): 302 to 654 s each on 16 vCPUs (Intel Xeon)."]}